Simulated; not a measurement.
{"subject": "Segregation of In to the coincidence interface of Ir(111) with Ti-terminated TiN(111)", "series": ["Guests at the coincidence interface of Ir(111) with Ti-terminated TiN(111), in which the guest changes", "In at the interfaces of Ir (fcc), in which the other material or the faces that meet changes"], "method": "Plane-wave PAW r²SCAN, at a cutoff of 570 eV, with no spin–orbit coupling, zero-point energy or entropy. The periodic cell has 187 sites and one guest for every 1.02 nm² of the interface, 10.9 Å from its images. Its size is fixed, and its second interface, whose atoms are held, is 13.4 Å away across the Ir. The learned potential PET-MAD proposed forms at the interface from 27 starts. r²SCAN relaxed 7 of those forms, mostly the likeliest to be lowest. The perfect crystal, in a cell of 108 sites, was searched likewise. The starts had the guest both on sites and in holes, and an atom that it replaces goes to the perfect crystal. A guest beside a vacancy wasn't tried, and a large one may lie lower there. Nor was it tried on the sites of the TiN or inside that, where it may lie lower. Relaxations ran to 0.015 eV/Å, looser than the program's default, on 4 k-points with a Gaussian smearing of 0.25 eV. Each energy is a single point on 25 k-points, at a smearing of 0.15 eV, with a search for lower electronic states, extrapolated to no smearing. In those the program solves a few k-points and interpolates to the rest, which isn't its default, and the search's trials take a coarser mesh. The other cells' meshes are about as dense. The other methods are such single points on r²SCAN's lowest structures, scaled to their own volume of Ir: PBEsol (480 eV, lengths × 0.9959) and RPBE (480 eV, lengths × 1.011). Neighbours are an element's atoms up to 1.25 times as far as its nearest. A segregation energy is a form's energy less that of the guest's lowest form in the perfect crystal, so a negative one means that the interface binds it. Whether the guest would dissolve or precipitate isn't tested.", "known_errors": "In our tests on 6 cases at interfaces, twice the area moved the lowest segregation energy by 0.04 eV on average (8% of the mean size, and at most 0.11 eV), and the change in the work of separation by 0.07 eV on average (8% of the mean size, and at most 0.18 eV). Harder searches on other potentials found a form over 0.05 eV lower, in the bulk or at the interface, in none of 20 random cases, and on the faces in 4 of 20. None of those tests had a compound wire or SiO2. ", "lab_check": "Too few measurements could be compared to pass or fail our segregation energies at interfaces. Against the only one, a loosely measured enthalpy at Al's interface with Al₂O₃, r²SCAN bound the guest too weakly, by 57% of the measured size.", "clean_interface": {"method": "r²SCAN", "surface_cells_of_wire_and_partner": [16, 13], "angle_between_their_shortest_lattice_vectors_deg": 13.9, "wire_strain_percent": 0, "partner_principal_strains_percent": [0.8, 0.8], "wire_thickness_A": 13.4, "partner_thickness_A": 9.4, "wire_atoms_in_a_full_layer": 16, "wire_atoms_added_at_the_interface": 0, "wires_outer_layers": [{"atoms": 16, "spacing_from_the_partners_first_layer_A": 2.2}], "pairs_across_the_interface": {"Ir-N": {"shortest_A": 3.36}, "Ir-Ti": {"shortest_A": 2.41, "within_3.61_A": {"pairs_per_nm2": 46.9, "mean_A": 2.88}}}, "work_of_separation_J_m2": 5.85, "work_of_parting_one_layer_within_the_wire_J_m2": 3.65, "found_by": "learned potentials' searches over translations and the number of the wire's atoms, with the lowest forms relaxed in r²SCAN. The orientation and termination were chosen, and the interface was kept sharp."}, "in_the_perfect_crystal": [{"form": "in place of Ir", "r²SCAN": {"site_without_the_guest": {"neighbours": "12 Ir at a mean 2.72 Å", "Voronoi_volume_A3": 14.2}, "guest_to_neighbours_A": {"Ir": [2.77, 2.77, 2.77, 2.77, 2.77, 2.77, 2.77, 2.77, 2.77, 2.77, 2.77, 2.77]}, "guest_Voronoi_volume_A3": 15.0, "largest_move_of_the_host_A": 0.05, "guest_Bader_charge_e": 1.04, "guest_Hirshfeld_moment_muB": 0.0}, "PBEsol": {"guest_Hirshfeld_moment_muB": 0.0}, "RPBE": {"guest_Hirshfeld_moment_muB": 0.0}}], "at_the_interface": [{"form": "in place of Ir, 3.4 Å from the plane", "such_places_per_nm2": 2.93, "r²SCAN": {"site_without_the_guest": {"neighbours": "12 Ir at a mean 2.74 Å", "Voronoi_volume_A3": 14.5}, "guest_to_neighbours_A": {"Ir": [2.75, 2.76, 2.77, 2.77, 2.8, 2.8, 2.8, 2.81, 2.84, 2.84, 2.85, 2.86]}, "guest_Voronoi_volume_A3": 15.6, "largest_move_of_the_host_A": 0.15, "guest_Bader_charge_e": 0.98, "guest_Hirshfeld_moment_muB": 0.0, "segregation_energy_eV": -0.41}, "PBEsol": {"guest_Hirshfeld_moment_muB": 0.0}, "RPBE": {"guest_Hirshfeld_moment_muB": 0.0}}, {"form": "in place of Ir, 3.4 Å from the plane", "such_places_per_nm2": 2.93, "r²SCAN": {"site_without_the_guest": {"neighbours": "12 Ir at a mean 2.73 Å", "Voronoi_volume_A3": 14.4}, "guest_to_neighbours_A": {"Ir": [2.75, 2.76, 2.76, 2.77, 2.78, 2.79, 2.8, 2.82, 2.83, 2.84, 2.84, 2.86]}, "guest_Voronoi_volume_A3": 15.5, "largest_move_of_the_host_A": 0.13, "guest_Bader_charge_e": 0.99, "guest_Hirshfeld_moment_muB": 0.0, "segregation_energy_eV": -0.37}}, {"form": "in place of Ir, 3.4 Å from the plane", "such_places_per_nm2": 2.93, "r²SCAN": {"site_without_the_guest": {"neighbours": "12 Ir at a mean 2.73 Å", "Voronoi_volume_A3": 14.3}, "guest_to_neighbours_A": {"Ir": [2.74, 2.76, 2.76, 2.76, 2.76, 2.79, 2.79, 2.8, 2.82, 2.83, 2.84, 2.84]}, "guest_Voronoi_volume_A3": 15.4, "largest_move_of_the_host_A": 0.12, "guest_Bader_charge_e": 0.99, "guest_Hirshfeld_moment_muB": 0.0, "segregation_energy_eV": -0.35}}, {"form": "in place of Ir, 3.4 Å from the plane", "such_places_per_nm2": 2.93, "r²SCAN": {"site_without_the_guest": {"neighbours": "12 Ir at a mean 2.72 Å", "Voronoi_volume_A3": 14.3}, "guest_to_neighbours_A": {"Ir": [2.71, 2.73, 2.75, 2.76, 2.78, 2.79, 2.79, 2.8, 2.81, 2.82, 2.82, 2.87]}, "guest_Voronoi_volume_A3": 15.3, "largest_move_of_the_host_A": 0.15, "guest_Bader_charge_e": 0.99, "guest_Hirshfeld_moment_muB": 0.0, "segregation_energy_eV": -0.22}}, {"form": "in place of Ir, 3.4 Å from the plane", "such_places_per_nm2": 2.93, "r²SCAN": {"site_without_the_guest": {"neighbours": "12 Ir at a mean 2.72 Å", "Voronoi_volume_A3": 14.3}, "guest_to_neighbours_A": {"Ir": [2.76, 2.76, 2.76, 2.77, 2.78, 2.78, 2.79, 2.79, 2.79, 2.81, 2.81, 2.83]}, "guest_Voronoi_volume_A3": 15.3, "largest_move_of_the_host_A": 0.16, "guest_Bader_charge_e": 0.99, "guest_Hirshfeld_moment_muB": 0.0, "segregation_energy_eV": -0.19}}, {"form": "in place of Ir, 3.4 Å from the plane (the tightest site)", "such_places_per_nm2": 0.98, "r²SCAN": {"site_without_the_guest": {"neighbours": "12 Ir at a mean 2.71 Å", "Voronoi_volume_A3": 14.0}, "guest_to_neighbours_A": {"Ir": [2.73, 2.73, 2.73, 2.74, 2.75, 2.75, 2.77, 2.78, 2.78, 2.8, 2.8, 2.8]}, "guest_Voronoi_volume_A3": 14.9, "largest_move_of_the_host_A": 0.08, "guest_Bader_charge_e": 1.0, "guest_Hirshfeld_moment_muB": 0.0, "segregation_energy_eV": 0.04}}, {"form": "in place of Ir, 1.1 Å from the plane (the roomiest site)", "such_places_per_nm2": 2.93, "r²SCAN": {"site_without_the_guest": {"neighbours": "2 Ti at a mean 2.67 Å, 9 Ir at a mean 2.74 Å and 3 N at a mean 3.92 Å", "Voronoi_volume_A3": 14.8}, "guest_to_neighbours_A": {"Ir": [2.71, 2.73, 2.75, 2.76, 2.78, 2.78, 2.81, 2.82, 2.83], "Ti": [2.72, 2.94, 3.32], "N": [3.51, 4.19, 4.31]}, "guest_Voronoi_volume_A3": 15.8, "largest_move_of_the_host_A": 0.11, "guest_Bader_charge_e": 0.55, "guest_Hirshfeld_moment_muB": 0.0, "segregation_energy_eV": 0.27}}], "lowest_form": {"segregation_energy_eV": {"r²SCAN": -0.41, "PBEsol": -0.39, "RPBE": -0.39}, "agreement": "The methods agree on the sign. In r²SCAN, PBEsol and RPBE the interface binds the guest. They span 0.02 eV, or 5% of the largest."}, "cohesion": {"method": "The cell is parted between its two materials by 13 Å of vacuum, with a dipole correction, and relaxed. The change in the work of separation is the guest's energy on the faces less that in its lowest form at the interface (Rice and Wang's measure), so a positive one strengthens it and a negative one embrittles it. This is ideal brittle parting, with no plasticity, and it matters only as far as the guest gathers there. r²SCAN relaxed 7 of the potential's forms on the faces. The two materials stay joined at the cell's second interface.", "lab_check": "This sort missed its lab check, of the sign of a guest's effect on adhesion. With the guest in the lowest form that counted on either face, r²SCAN (in some cases r²SCAN+rVV10) had the right sign in 12 of 13 cases where it lowers a measured adhesion, and in 6 of 11 where it raises one (3 of 11 before we found values on oxides' faces unsound, and stopped counting them). With the guest kept on the wire's face those were 9 of 13 and 9 of 11. Most of the measurements are loose, and a bare face can be far more reactive than a real one.", "doubts": ["Some of these results are doubtful; see the notes after them."], "with_the_guest_on_the_face_of_the_wire": {"form": "in place of Ir, 0.6 Å beyond the outermost plane of the face of Ir", "r²SCAN": {"site_without_the_guest": {"neighbours": "9 Ir at a mean 2.71 Å"}, "guest_off_that_site_A": 0.6, "guest_to_neighbours_A": {"Ir": [2.84, 2.84, 2.84, 2.84, 2.84, 2.84, 3.15, 3.15, 3.16]}, "largest_move_of_the_host_A": 0.07, "guest_Bader_charge_e": 0.78, "guest_Hirshfeld_moment_muB": 0.0, "change_in_work_function_eV": -0.2, "segregation_energy_eV": -2.21}, "PBEsol": {"guest_Hirshfeld_moment_muB": 0.0}, "RPBE": {"guest_Hirshfeld_moment_muB": 0.0}, "change_in_work_of_separation_eV_per_guest": {"r²SCAN": -1.8, "PBEsol": -1.9, "RPBE": -1.75}}, "with_the_guest_on_the_face_of_the_other_material": {"form": "added, 2.3 Å beyond the outermost plane of the face of TiN", "r²SCAN": {"guest_to_neighbours_A": {"Ti": [2.87, 2.87, 2.87], "N": [3.81, 3.82, 3.82]}, "largest_move_of_the_host_A": 0.03, "guest_Bader_charge_e": -0.52, "guest_Hirshfeld_moment_muB": 0.18, "change_in_work_function_eV": -0.13}, "PBEsol": {"guest_Hirshfeld_moment_muB": 0.1}, "RPBE": {"guest_Hirshfeld_moment_muB": 0.09}}, "notes_on_the_results": {"doubts": ["In r²SCAN, PBEsol and RPBE, on the faces, the cell without the guest is magnetic, and the guest can change its moments.", "The clean Ir parts more easily within itself, so this isn't where the joint would break, and its own atoms may also gain by staying on the other face."]}}, "structure": {"about": "The lowest form at the interface, relaxed in r²SCAN, in Å, from the guest outwards. The interface is normal to z.", "cell": [[10.875, 0.0, 0.0], [-5.437, 9.418, 0.0], [5.437, -3.139, 22.777]], "atoms": "In 0.00 0.00 0.00; Ir -2.75 0.02 -0.15; Ir 1.36 -2.40 -0.10; Ir 2.77 0.04 -0.10; Ir 1.35 2.42 -0.11; Ir -1.37 -0.89 2.27; Ir -0.03 1.58 2.32; Ir -1.40 -2.43 -0.13; Ir -1.41 2.43 -0.10; Ir -0.02 -1.57 -2.36; Ir 1.35 0.81 -2.37; Ir 1.43 -0.78 2.34; Ir -1.38 0.81 -2.37; Ir -2.67 1.54 2.16; Ir 2.66 1.59 2.20; Ir -0.05 -3.17 2.17; Ir 2.68 -1.54 -2.32; Ir -2.72 -1.55 -2.34; Ir -0.02 3.15 -2.33; Ir -4.03 -0.82 2.04; Ir 2.71 -3.07 2.17; Ir 4.04 -2.30 -0.14; Ti 1.33 0.81 4.40; Ir 1.25 3.94 2.16; Ti -1.60 0.17 4.39; Ir 4.12 -0.71 2.16; Ir -2.79 -3.18 2.05; Ir -4.09 -2.34 -0.18; Ir -4.07 2.38 -0.11; Ir 1.33 -3.91 -2.33; Ir -1.40 3.99 2.17; Ir 2.70 3.14 -2.34; Ir 4.06 0.81 -2.34; Ir -1.37 -3.93 -2.34; Ir -4.08 0.81 -2.34; Ir -2.74 3.16 -2.33; Ir -1.36 -0.78 -4.55; Ir 1.35 -0.77 -4.56; Ir -0.03 1.58 -4.56; Ti 0.51 -2.04 4.38; Ti -0.72 2.95 4.37; Ir 2.68 -4.69 -0.11; Ir 2.69 4.69 -0.13; Ir -5.42 0.04 -0.13; Ir -0.01 -3.14 -4.56; Ir 2.70 1.60 -4.57; N 0.06 -0.36 5.54; Ir -2.74 1.60 -4.56; Ti -2.34 -2.71 4.38; Ti 3.38 -1.41 4.37; Ir -5.38 1.56 2.17; Ir 4.04 -3.89 -2.33; Ir -4.09 3.93 2.21; Ir 5.41 -1.54 -2.34; Ir 4.06 -0.74 -4.54; Ir 2.70 -3.12 -4.55; N 0.96 2.52 5.53; Ir -2.73 -3.13 -4.54; Ti 2.24 3.71 4.36; Ir -4.09 -0.76 -4.53; Ir 1.32 3.94 -4.54; Ti -3.73 2.30 4.35; Ir -1.39 3.94 -4.55; N -2.03 1.83 5.55; Ti 4.22 1.56 4.34; N 3.00 0.31 5.52; N -2.89 -1.07 5.49; N -0.74 -3.28 5.54; N 2.15 -2.60 5.54; Ir 5.41 -3.07 2.02; Ti -0.29 -4.95 4.35; Ti 2.59 -4.31 4.35; Ir -5.45 3.15 -2.32; Ir 0.00 0.01 -6.76; Ti -0.33 1.32 6.75; Ti -1.18 -1.58 6.73; Ti 1.74 -0.88 6.75; Ir 5.38 -4.68 -0.13; Ir -5.45 4.70 -0.11; Ir -6.81 2.37 -0.10; Ir -2.70 0.00 -6.75; Ir -1.36 -2.37 -6.74; Ir -5.45 1.61 -4.54; Ir -4.10 3.94 -4.55; Ir 2.70 0.05 -6.77; Ir 1.35 -2.32 -6.78; Ir 1.32 2.37 -6.77; Ir -1.37 2.37 -6.78; Ti -3.28 0.59 6.72; N 3.88 3.23 5.54; Ti 2.61 2.02 6.74; N -4.96 1.08 5.53; Ti 6.23 -0.58 4.36; N 5.09 -1.89 5.47; Ir 5.41 -3.11 -4.53; Ti 0.91 -3.77 6.73; N 1.34 -5.46 5.56; Ti 5.54 -3.65 4.36; Ti -2.43 3.49 6.73; N 1.34 0.82 7.96; N -1.60 0.11 7.96; Ir 6.77 -3.92 -2.34; Ir -6.86 3.89 2.17; Ti 4.67 -0.16 6.72; Ir 4.05 -2.28 -6.74; Ir -4.10 -2.33 -6.70; Ir -0.06 4.73 -6.74; N 0.49 -2.08 7.97; Ir -4.07 2.38 -6.77; Ti 3.84 -3.06 6.71; N 4.26 -4.75 5.53; N -0.75 3.01 7.97; Ir -5.44 0.06 -6.74; Ir -2.75 4.75 -6.78; N 3.42 -1.37 7.95; N -2.43 -2.80 7.94; Ti -5.35 2.75 6.72; N -3.68 2.27 7.98; Ir -6.82 3.94 -4.55; N 4.27 1.53 7.96; Ir -1.36 0.74 -9.04; Ir -0.01 -1.60 -9.04; Ti 0.07 -0.38 9.18; Ir 1.34 0.81 -9.07; N 2.59 -4.25 7.98; N -0.33 -4.98 7.98; Ir -2.73 -1.62 -8.90; Ir 2.75 -1.48 -9.04; Ti 0.94 2.51 9.18; Ti -1.99 1.79 9.20; Ir -0.08 3.19 -9.04; Ti 3.01 0.32 9.18; Ti -2.85 -1.11 9.19; Ti 2.16 -2.56 9.20; Ti 6.77 -2.32 6.68; Ti -0.77 -3.30 9.21; Ir -5.47 4.72 -6.77; Ir -4.01 0.81 -9.02; Ir -6.84 2.38 -6.77; N 7.24 -3.99 5.48; Ir -2.74 3.20 -9.08; N 6.35 -0.63 7.94; N 5.52 -3.53 7.94; Ti 5.96 -5.22 6.72; Ti 3.85 3.21 9.19; N -0.32 1.33 10.40; Ir -5.40 -1.49 -8.90; N -1.21 -1.60 10.37; N 1.72 -0.88 10.40; Ti 5.10 -1.85 9.19; Ir -1.42 5.60 -9.02; Ti 1.34 -5.46 9.24; N -3.24 0.56 10.38; N 2.61 2.00 10.40; Ti 5.95 1.05 9.20; Ir -5.43 3.15 -9.08; N 0.87 -3.79 10.44; Ti 4.27 -4.73 9.20; Ti 0.09 -0.34 -11.22; Ir -6.77 0.86 -9.04; N 4.70 -0.19 10.37; Ir -4.13 5.51 -9.08; N 3.85 -3.02 10.38; Ti 0.97 2.47 -11.22; Ti -2.03 1.83 -11.21; Ti 2.96 0.30 -11.22; Ir -8.22 4.71 -6.74; Ti -2.87 -0.98 -11.22; Ti 2.14 -2.61 -11.21; Ti 8.88 -4.49 6.71; N -5.31 2.71 10.44; Ti -1.14 4.61 -11.22; Ti -5.00 1.06 -11.22; Ti 7.20 -4.01 9.19; N 3.02 -5.89 10.44; N 7.63 -5.70 7.95; Ir -6.87 5.45 -9.02; N 6.78 -2.33 10.35; Ti -4.10 3.95 -11.24; Ir -8.25 3.18 -9.04; Ti -5.88 -1.93 -11.22; N 5.96 -5.19 10.37; Ti -6.98 3.22 -11.21; Ti -6.15 6.18 -11.22; Ir -9.61 5.55 -8.90; N 8.84 -4.51 10.38; Ti -8.99 5.36 -11.22"}, "run_times": ["relaxations with the learned potential PET-MAD, which propose the guest's sites, 3 runs (108 to 187 atoms): 159 to 189 s each on 16 vCPUs (AMD EPYC, Intel Xeon).", "r²SCAN relaxation, 4 runs (108 to 109 atoms): 135 to 1,307 s each on 8 vCPUs (AMD EPYC, Intel Xeon).", "r²SCAN single point, with a search for lower electronic states, in the DFT code, 8 runs (108 to 187 atoms): 302 to 5,688 s each on 16 vCPUs (AMD EPYC, AMD EPYC 9755, Intel Xeon 6975P-C, Intel Xeon Platinum 8124M, Intel Xeon Platinum 8488C).", "PBEsol stresses of the perfect crystal, for its lattice, in the DFT code (1 atoms): 5 s on 16 vCPUs (AMD EPYC).", "PBEsol single point, with a search for lower electronic states, in the DFT code (108 atoms): 268 s on 16 vCPUs (Intel Xeon).", "PBEsol single point, with a search for lower electronic states, in the DFT code, 3 runs (108 to 187 atoms): 21 to 77 s each on one H200.", "RPBE stresses of the perfect crystal, for its lattice, in the DFT code (1 atoms): 5 s on 16 vCPUs (AMD EPYC).", "RPBE single point, with a search for lower electronic states, in the DFT code (108 atoms): 253 s on 16 vCPUs (Intel Xeon).", "RPBE single point, with a search for lower electronic states, in the DFT code, 3 runs (108 to 187 atoms): 22 to 76 s each on one H200.", "r²SCAN relaxation, 2 runs (187 atoms): 16 to 57 s each on one H200.", "r²SCAN relaxation, 8 runs (187 atoms): 266 to 527 s each on 16 vCPUs (AMD EPYC, AMD EPYC 9755, Intel Xeon, Intel Xeon 6975P-C).", "r²SCAN single point, with a search for lower electronic states, in the DFT code (187 atoms): 132 s on one H200.", "r²SCAN single point, with a search for lower electronic states, in the DFT code, in which at least one calculation stopped for want of memory: 84 s on 16 vCPUs (AMD EPYC).", "r²SCAN single point, with a search for lower electronic states, in the DFT code, 5 runs (187 to 188 atoms): 131 to 210 s each on one H100.", "PBEsol single point, with a search for lower electronic states, in the DFT code, 4 runs (187 to 188 atoms): 49 to 119 s each on one H100.", "RPBE single point, with a search for lower electronic states, in the DFT code, 4 runs (187 to 188 atoms): 44 to 135 s each on one H100.", "r²SCAN relaxation, 8 runs (187 to 188 atoms): 50 to 89 s each on one H100."]}